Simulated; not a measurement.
{"formula": "Ni3V2O8", "space_group": "Cmce", "property": "the elastic constants, and the bulk, shear and Young's moduli", "method": {"name": "small strains, starting from the crystal as relaxed in vdW-DF-cx", "program": "VASP 6.6.1", "run_in": "vdW-DF-cx", "as_run": ["VASP strained the relaxed crystal, in vdW-DF-cx."], "in_general": "The cell is strained slightly along each independent direction, its atoms are relaxed, and the elastic constants are read from the stresses, in the ground state's own method and magnetic order. The moduli are Hill's means for a dense polycrystal at 0 K. They say how a perfect crystal gives at first, and nothing of when it yields or breaks. Our DFT code, VASP or ABINIT gives the forces and stresses, and our own scripts fit the constants to them. Outside our DFT code they also relax the atoms, and they correct VASP's stress for its cutoff."}, "notes": ["VASP strained the relaxed crystal, in vdW-DF-cx."], "values": {"bulk_modulus_in_GPa": 143, "shear_modulus_in_GPa": 65, "Young's_modulus_in_GPa": 170}, "structure": {"cell": {"a": 5.832, "b": 11.347, "c": 8.144}, "sites": [["Ni", "4a", 0, 0, 0], ["Ni", "8e", 0.25, 0.1296, 0.25], ["V", "8f", 0, 0.1253, 0.6179], ["O", "8f", 0, 0.0003, 0.2461], ["O", "8f", 0, 0.2469, 0.2341], ["O", "16g", 0.2403, 0.1187, 0.4961]], "relaxed_in": "vdW-DF-cx", "starting_structure": "a measured one from the Crystallography Open Database"}, "notes_on_the_results": {"notes": ["Elastic constants in GPa (atoms relaxed under strains of about 1%, x along a and y in the plane of a and b, averaged over magnetic domains): C₁₁ = 225, C₁₂ = 101, C₁₃ = 96.1, C₂₂ = 242, C₂₃ = 97.8, C₃₃ = 226, C₄₄ = 59.3, C₅₅ = 69.8, C₆₆ = 64.2.", "A polycrystal, by Hill's mean: bulk modulus 143 GPa, shear modulus 65.2 GPa, Young's modulus 170 GPa, Poisson's ratio 0.30."]}, "run_times": {"this_calculation": ["The learned potential PET-OMat, finite-difference Hessian to precondition DFT's relaxation, 9 runs (26 atoms): 13 to 18 s each on 4 vCPUs (AMD EPYC), summing to 2.3 min.", "VASP, vdW-DF-cx relaxation in a fixed cell for the elastic constants, 9 runs (26 atoms, 210 k-points, spin-polarised): from 26 min (2 steps) to 99 min (4 steps) on 32 vCPUs, summing to 11 h.", "Together these used 355 vCPU-hours."]}}